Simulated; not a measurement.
{"formula": "YMgGaS4", "space_group": "Imma", "property": "Bader charges", "method": {"name": "r²SCAN, with Bader's analysis of the density", "program": "our DFT code", "known_error": "In our tests on over 100 crystals, our DFT code's and VASP's mean charges of an element differed by 0.01 e in the median, and by about 0.3 e at most, in perchlorates, where our DFT code's match a calculation with all the electrons."}, "notes": ["A Bader charge is not an oxidation state: in a salt it's usually smaller, and in an alloy it also counts how the atoms share the space.", "Our own script averages the atoms' charges, and gives any maximum of the density on a bond between two like atoms of a non-metal or metalloid to those atoms."], "structure": {"cell": {"a": 7.557, "b": 7.541, "c": 10.639}, "sites": [["Y", "4c", 0.25, 0.25, 0.25], ["Mg", "4a", 0, 0, 0], ["Ga", "4e", 0, 0.25, 0.6199], ["S", "8h", 0, 0.0055, 0.7533], ["S", "8i", 0.2413, 0.25, 0.9958]], "relaxed_in": "r²SCAN", "starting_structure": "a calculated one from the Alexandria database"}, "values": {"mean_charges_e": {"Y": 2.03, "Mg": 1.71, "Ga": 1.39, "S": -1.28}, "mean_basin_volumes_Å3": {"Y": 13.9, "Mg": 5.8, "Ga": 13.1, "S": 29.7}}, "ground_state": {"method": "r²SCAN", "program": "our DFT code", "energy_above_hull_meV_per_atom": 70, "magnetic_order": "none"}, "notes_on_the_results": {"notes": ["The remaining notes are on the crystal's structure and ground state.", "At its size, the gap in r²SCAN is typically 20 to 40% too narrow, by our tests, and can be under half the real one."]}, "run_times": {"this_property": ["Our DFT code, r²SCAN single point with Bader charges (14 atoms, 5×5×5 k-mesh): 21 s on 4 vCPUs (AMD EPYC)."]}}